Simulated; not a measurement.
{"formula": "AgCuF6", "space_group": "R-3", "property": "refractive index and optical absorption", "method": {"name": "r²SCAN by independent particles, moved to HSE06's gap, without excitons, local fields, phonons or spin–orbit coupling", "program": "dft", "known_error": "We have no test on magnets, and in our tests on 54 other crystals with direct gaps over 1.2 eV, it missed the refractive index measured below the gap by 3% on average."}, "notes": ["The onsets share the error of HSE06's gap. In our tests on 44 magnetic insulators of 3d metals, HSE06 missed the measured gap, mostly an edge of absorption, by 0.7 eV on average, and was usually too wide.", "Coordinates of k are in the reciprocal axes of the conventional cell.", "The remaining notes are on the crystal's structure and ground state.", "r²SCAN can choose the wrong magnetic order, or give one to a crystal that really has none."], "caution": "Some of these results are doubtful; see the notes after them.", "values": {"refractive_index_at_long_wavelengths": 2.25, "electronic_permittivity": 5.05, "refractive_index_at_589_nm": 2.53, "refractive_index_at_589_nm_by_polarisation": {"across c": 2.49, "along c": 2.61}, "birefringence_at_long_wavelengths": 0.087, "birefringence_at_589_nm": 0.119, "abbe_number": null, "onset_of_direct_absorption_at_1_per_μm_eV": 3.11, "onset_above_band_gap_eV": 0.57, "onset_of_direct_absorption_at_10_per_μm_eV": 3.18, "direct_absorption_at_589_nm_per_μm": 0, "efficiency_of_an_ideal_solar_cell_0.5_μm_thick_by_direct_absorption_percent": 2.7}, "structure": {"cell": {"a": 5.025, "c": 13.686}, "sites": [["Ag", "3a", 0, 0, 0], ["Cu", "3b", 0, 0, 0.5], ["F", "18f", 0.018, 0.3738, 0.246]], "relaxed_in": "r²SCAN", "starting_structure": "a calculated one from the Open Quantum Materials Database"}, "ground_state": {"method": "r²SCAN", "program": "dft", "energy_above_hull_meV_per_atom": 1, "magnetic_order": "ferrimagnetic"}, "notes_on_the_results": {"notes": ["Every transition is moved up by 1.75 eV, which makes the least direct gap 3.10 eV, as in HSE06. The band gap in HSE06 is 2.55 eV, and without a phonon or the flip of a spin nothing is absorbed between the two.", "The transition across r²SCAN's least direct gap, at the zone-boundary point k = (0.5, 0, 0.5), is weak: its Kane energy 2|p|²/m is 0.28 eV, as a mean over polarisations (0.40 across c and 0.03 along c). The first transition at that point whose mean Kane energy is 1 eV or more lies 0.16 eV higher. But absorption is strong just above that gap, so the transition across the least direct gap doesn't describe the edge.", "The polarisations' onsets lie close together: their spread, from where one reaches 1 per μm to where all do, is 0.06 eV.", "Up to 10 eV, the mean ε₂, smoothed by 0.1 eV, has peaks of 18 at 3.5 eV, 8.1 at 4.7 eV and 1.1 at 6.8 eV.", "The mean index rises by 0.3177 from 656 to 486 nm, for an Abbe number of 4.8, which doesn't count, since with the flip of a spin the crystal could absorb some of that light across its band gap.", "Sunlight (AM1.5G) offers 5.6 mA/cm² above the band gap of 2.55 eV, of which a film 500 nm thick on a mirror, with no reflection at its front, absorbs 1.3 by direct transitions. With only the radiative loss of a perfect absorber with that gap, a film's efficiency would be 2.7%. That is as uncertain as the absorption near the edge.", "The shift exceeds the gap that it corrects, so the strength of the absorption near the edge is uncertain. Where that absorption is strong, the index is uncertain too, even at long wavelengths. In a magnet one shift for all transitions is crude, and those within an ion's own shell, which colour many such crystals, are missing.", "The remaining notes are on the crystal's structure and ground state.", "The crystal's relaxation began in space group P-1 with 8 atoms in the primitive cell, and ended within 0.03 Å of the higher symmetry of space group R-3.", "Without a U, the gap in r²SCAN of a compound with moments on an open d shell can be several times too narrow."]}, "run_times": {"this_property": ["HSE06 single point with band energies (8 atoms, 4×4×4 k-mesh, bands at 1 k-point, spin-polarised): 16 s on 16 vCPUs (AMD EPYC).", "r²SCAN single point with independent-particle optics (8 atoms, 432 k-points, 63 bands, k·p interpolation between the k-points, spin-polarised): 67 s on 4 vCPUs (Intel Xeon).", "r²SCAN single point with independent-particle optics (8 atoms, 432 k-points, 1 k-point for the optics, 11 empty bands, spin-polarised): 61 s on 4 vCPUs (AMD EPYC).", "Together these used 13 vCPU-minutes."]}}